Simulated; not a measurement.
{"series": "ZrO2 with 2 In on cation sites and 1 anion vacancy, in a cell of 32 formula units, as a (001) film", "what_changes": "the strain", "about": "These values are gathered from the members' own records, and the series may have further members that aren't given here. A pair of members is compared in the methods that have both. The methods disagree on it if two put it in opposite orders, each by more than any stated margin, and it's otherwise too close to tell if one is within that margin. Signs are counted likewise. A percentage is null where the mean size is within the margin. Agreement between methods doesn't show that they're right.", "quantities": [{"quantity": "the monoclinic (P2₁/c) phase's energy over that of the polar phase in the film's named orientation, in meV per formula unit", "methods_and_checks": ["DFT, from structures that the learned potential PET-MAD proposed. Each semilocal functional has its own relaxations, and any other method is a single point on those of r²SCAN+rVV10. A film is a bulk cell, strained from its own composition's stress-free polar phase. This phase takes its lowest orientation on that plane in r²SCAN+rVV10, while the polar one that it's set against isn't turned. The other methods mostly keep that orientation, which needn't be their lowest. The nearest checks against measurements follow, for r²SCAN+rVV10. The tetragonal phase's energy over the monoclinic's at 0 K, against the heats of that change in hot HfO2 and ZrO2: 28% too high on 2 values (mark 30%); the change is 98% off. This missed our marks. Whether the dopants with which one lab found a high remanent polarisation (Y, La, Sr, Ba, Nd, Sm and Er) favour polar over monoclinic HfO2, at 6.25%, more than those with a low one (Al, Ga, In, Mg, Co and Ni): 42 of 42 pairs go the right way. This met our marks. The order within either group wasn't tested. Which way HfO2's phases move with more Y, Sr, Ba, Mg or Ce, against experiment: 5 of 6 go the right way. This met our marks. The wrong one is Mg's."], "members": [{"member": "-2%", "r²SCAN+rVV10": -25.0, "r²SCAN": -39.4, "PBEsol": -39.2, "LDA": -25.8, "HSE06": -47.9}, {"member": "0%", "r²SCAN+rVV10": -27.7, "r²SCAN": -40.7, "PBEsol": -42.9, "LDA": -31.3, "HSE06": -50.5}, {"member": "2%", "note": "A cell that was begun as the tetragonal phase ended nearest to the monoclinic one, 3.8 meV per formula unit lower in r²SCAN+rVV10, and isn't counted.", "r²SCAN+rVV10": -63.3, "r²SCAN": -78.9, "PBEsol": -79.0, "LDA": -67.8, "HSE06": -96.2}], "agreement": {"margin": 2.0, "all methods": {"on_each_member's_sign": {"agree": 3, "disagree": 0}, "on_each_pair's_order": {"agree": 2, "disagree": 0, "too_close_to_tell": 1}}, "r²SCAN against r²SCAN+rVV10": {"on_each_member's_sign": {"agree": 3, "disagree": 0}, "on_each_pair's_order": {"agree": 2, "disagree": 0, "too_close_to_tell": 1}, "mean_difference": -14.3, "mean_absolute_difference_as_percent_of_the_mean_size": 37.1, "mean_absolute_difference_in_changes_between_members_as_percent_of_their_mean_size": 6.8}, "PBEsol against r²SCAN+rVV10": {"on_each_member's_sign": {"agree": 3, "disagree": 0}, "on_each_pair's_order": {"agree": 3, "disagree": 0}, "mean_difference": -15.0, "mean_absolute_difference_as_percent_of_the_mean_size": 38.9, "mean_absolute_difference_in_changes_between_members_as_percent_of_their_mean_size": 3.9}, "LDA against r²SCAN+rVV10": {"on_each_member's_sign": {"agree": 3, "disagree": 0}, "on_each_pair's_order": {"agree": 3, "disagree": 0}, "mean_difference": -2.97, "mean_absolute_difference_as_percent_of_the_mean_size": 7.7, "mean_absolute_difference_in_changes_between_members_as_percent_of_their_mean_size": 9.7}, "HSE06 against r²SCAN+rVV10": {"on_each_member's_sign": {"agree": 3, "disagree": 0}, "on_each_pair's_order": {"agree": 3, "disagree": 0}, "mean_difference": -26.2, "mean_absolute_difference_as_percent_of_the_mean_size": 67.8, "mean_absolute_difference_in_changes_between_members_as_percent_of_their_mean_size": 26.4}}}, {"quantity": "the tetragonal (P4₂/nmc) phase's energy over that of the polar phase in the film's named orientation, in meV per formula unit", "methods_and_checks": ["DFT, from structures that the learned potential PET-MAD proposed. Each semilocal functional has its own relaxations, and any other method is a single point on those of r²SCAN+rVV10. A film is a bulk cell, strained from its own composition's stress-free polar phase. This phase takes its lowest orientation on that plane in r²SCAN+rVV10, while the polar one that it's set against isn't turned. The other methods mostly keep that orientation, which needn't be their lowest. The nearest checks against measurements follow, for r²SCAN+rVV10. The tetragonal phase's energy over the monoclinic's at 0 K, against the heats of that change in hot HfO2 and ZrO2: 28% too high on 2 values (mark 30%); the change is 98% off. This missed our marks. Whether the dopants with which one lab found a high remanent polarisation (Y, La, Sr, Ba, Nd, Sm and Er) favour polar over monoclinic HfO2, at 6.25%, more than those with a low one (Al, Ga, In, Mg, Co and Ni): 42 of 42 pairs go the right way. This met our marks. The order within either group wasn't tested. Which way HfO2's phases move with more Y, Sr, Ba, Mg or Ce, against experiment: 5 of 6 go the right way. This met our marks. The wrong one is Mg's."], "members": [{"member": "-2%", "r²SCAN+rVV10": 1.5, "r²SCAN": 8.4, "PBEsol": 1.0, "LDA": -19.2, "HSE06": 8.1}, {"member": "0%", "r²SCAN+rVV10": 18.6, "r²SCAN": 22.1, "PBEsol": 19.7, "LDA": 8.5, "HSE06": 24.8}, {"member": "2%", "note": "No value, as the tetragonal phase relaxed to a structure nearer to the monoclinic phase."}], "agreement": {"margin": 2.0, "all methods": {"on_each_member's_sign": {"agree": 1, "disagree": 1}, "on_each_pair's_order": {"agree": 1, "disagree": 0}}, "r²SCAN against r²SCAN+rVV10": {"on_each_member's_sign": {"agree": 1, "disagree": 0, "too_close_to_tell": 1}, "on_each_pair's_order": {"agree": 1, "disagree": 0}, "mean_difference": 5.2, "mean_absolute_difference_as_percent_of_the_mean_size": 51.7, "mean_absolute_difference_in_changes_between_members_as_percent_of_their_mean_size": 19.9}, "PBEsol against r²SCAN+rVV10": {"on_each_member's_sign": {"agree": 1, "disagree": 0, "too_close_to_tell": 1}, "on_each_pair's_order": {"agree": 1, "disagree": 0}, "mean_difference": 0.3, "mean_absolute_difference_as_percent_of_the_mean_size": 8.0, "mean_absolute_difference_in_changes_between_members_as_percent_of_their_mean_size": 9.4}, "LDA against r²SCAN+rVV10": {"on_each_member's_sign": {"agree": 1, "disagree": 0, "too_close_to_tell": 1}, "on_each_pair's_order": {"agree": 1, "disagree": 0}, "mean_difference": -15.4, "mean_absolute_difference_as_percent_of_the_mean_size": 153.2, "mean_absolute_difference_in_changes_between_members_as_percent_of_their_mean_size": 62.0}, "HSE06 against r²SCAN+rVV10": {"on_each_member's_sign": {"agree": 1, "disagree": 0, "too_close_to_tell": 1}, "on_each_pair's_order": {"agree": 1, "disagree": 0}, "mean_difference": 6.4, "mean_absolute_difference_as_percent_of_the_mean_size": 63.7, "mean_absolute_difference_in_changes_between_members_as_percent_of_their_mean_size": 2.3}}}, {"quantity": "the best-oriented polar phase's energy over that of the polar phase in the film's named orientation, in meV per formula unit", "methods_and_checks": ["DFT, from structures that the learned potential PET-MAD proposed. Each semilocal functional has its own relaxations, and any other method is a single point on those of r²SCAN+rVV10. A film is a bulk cell, strained from its own composition's stress-free polar phase. This phase takes its lowest orientation on that plane in r²SCAN+rVV10, while the polar one that it's set against isn't turned. The other methods mostly keep that orientation, which needn't be their lowest. The nearest checks against measurements follow, for r²SCAN+rVV10. The tetragonal phase's energy over the monoclinic's at 0 K, against the heats of that change in hot HfO2 and ZrO2: 28% too high on 2 values (mark 30%); the change is 98% off. This missed our marks. Whether the dopants with which one lab found a high remanent polarisation (Y, La, Sr, Ba, Nd, Sm and Er) favour polar over monoclinic HfO2, at 6.25%, more than those with a low one (Al, Ga, In, Mg, Co and Ni): 42 of 42 pairs go the right way. This met our marks. The order within either group wasn't tested. Which way HfO2's phases move with more Y, Sr, Ba, Mg or Ce, against experiment: 5 of 6 go the right way. This met our marks. The wrong one is Mg's."], "members": [{"member": "-2%", "r²SCAN+rVV10": -24.7, "r²SCAN": -23.2, "PBEsol": -23.4, "LDA": -25.3, "HSE06": -22.1}, {"member": "0%", "r²SCAN+rVV10": 0.0, "r²SCAN": 0.0, "PBEsol": 0.0, "LDA": 0.0, "HSE06": 0.0}, {"member": "2%", "r²SCAN+rVV10": -13.0, "r²SCAN": -12.9, "PBEsol": -12.0, "LDA": -11.7, "HSE06": -13.8}], "agreement": {"margin": 2.0, "all methods": {"on_each_member's_sign": {"agree": 2, "disagree": 0, "too_close_to_tell": 1}, "on_each_pair's_order": {"agree": 3, "disagree": 0}}, "r²SCAN against r²SCAN+rVV10": {"on_each_member's_sign": {"agree": 2, "disagree": 0, "too_close_to_tell": 1}, "on_each_pair's_order": {"agree": 3, "disagree": 0}, "mean_difference": 0.533, "mean_absolute_difference_as_percent_of_the_mean_size": 4.2, "mean_absolute_difference_in_changes_between_members_as_percent_of_their_mean_size": 6.1}, "PBEsol against r²SCAN+rVV10": {"on_each_member's_sign": {"agree": 2, "disagree": 0, "too_close_to_tell": 1}, "on_each_pair's_order": {"agree": 3, "disagree": 0}, "mean_difference": 0.767, "mean_absolute_difference_as_percent_of_the_mean_size": 6.1, "mean_absolute_difference_in_changes_between_members_as_percent_of_their_mean_size": 5.3}, "LDA against r²SCAN+rVV10": {"on_each_member's_sign": {"agree": 2, "disagree": 0, "too_close_to_tell": 1}, "on_each_pair's_order": {"agree": 3, "disagree": 0}, "mean_difference": 0.233, "mean_absolute_difference_as_percent_of_the_mean_size": 5.0, "mean_absolute_difference_in_changes_between_members_as_percent_of_their_mean_size": 7.7}, "HSE06 against r²SCAN+rVV10": {"on_each_member's_sign": {"agree": 2, "disagree": 0, "too_close_to_tell": 1}, "on_each_pair's_order": {"agree": 3, "disagree": 0}, "mean_difference": 0.6, "mean_absolute_difference_as_percent_of_the_mean_size": 9.0, "mean_absolute_difference_in_changes_between_members_as_percent_of_their_mean_size": 13.8}}}, {"quantity": "the polar phase's gap, in eV", "methods_and_checks": ["DFT, from structures that the learned potential PET-MAD proposed. Each semilocal functional has its own relaxations, and any other method is a single point on those of r²SCAN+rVV10. A film is a bulk cell, strained from its own composition's stress-free polar phase. The gap counts a defect's level. The nearest checks against measurements follow. The HSE06 gap, against a film of Hf0.5Zr0.5O2: 6% too high on 1 value (mark 10%). This met our marks."], "members": [{"member": "-2%", "r²SCAN+rVV10": 3.83, "r²SCAN": 3.9, "PBEsol": 3.41, "LDA": 3.4, "HSE06": 4.95}, {"member": "0%", "r²SCAN+rVV10": 3.85, "r²SCAN": 3.9, "PBEsol": 3.42, "LDA": 3.41, "HSE06": 4.96}, {"member": "2%", "r²SCAN+rVV10": 3.81, "r²SCAN": 3.87, "PBEsol": 3.38, "LDA": 3.37, "HSE06": 4.92}], "agreement": {"margin": 0.03, "all methods": {"on_each_member's_sign": {"agree": 3, "disagree": 0}, "on_each_pair's_order": {"agree": 0, "disagree": 0, "too_close_to_tell": 3}}, "r²SCAN against r²SCAN+rVV10": {"on_each_member's_sign": {"agree": 3, "disagree": 0}, "on_each_pair's_order": {"agree": 0, "disagree": 0, "too_close_to_tell": 3}, "mean_difference": 0.06, "mean_absolute_difference_as_percent_of_the_mean_size": 1.6, "mean_absolute_difference_in_changes_between_members_as_percent_of_their_mean_size": null}, "PBEsol against r²SCAN+rVV10": {"on_each_member's_sign": {"agree": 3, "disagree": 0}, "on_each_pair's_order": {"agree": 1, "disagree": 0, "too_close_to_tell": 2}, "mean_difference": -0.427, "mean_absolute_difference_as_percent_of_the_mean_size": 11.1, "mean_absolute_difference_in_changes_between_members_as_percent_of_their_mean_size": null}, "LDA against r²SCAN+rVV10": {"on_each_member's_sign": {"agree": 3, "disagree": 0}, "on_each_pair's_order": {"agree": 1, "disagree": 0, "too_close_to_tell": 2}, "mean_difference": -0.437, "mean_absolute_difference_as_percent_of_the_mean_size": 11.4, "mean_absolute_difference_in_changes_between_members_as_percent_of_their_mean_size": null}, "HSE06 against r²SCAN+rVV10": {"on_each_member's_sign": {"agree": 3, "disagree": 0}, "on_each_pair's_order": {"agree": 1, "disagree": 0, "too_close_to_tell": 2}, "mean_difference": 1.11, "mean_absolute_difference_as_percent_of_the_mean_size": 29.1, "mean_absolute_difference_in_changes_between_members_as_percent_of_their_mean_size": null}}}, {"quantity": "the barrier to uniform reversal by the tetragonal structure, in meV per formula unit", "methods_and_checks": ["DFT, from structures that the learned potential PET-MAD proposed. Each semilocal functional has its own relaxations, and any other method is a single point on those of r²SCAN+rVV10. A film is a bulk cell, strained from its own composition's stress-free polar phase. A barrier is its top over the starting state, so it leaves out the larger climb from any lower structure on the way. Barriers have no measured values. The nearest checks against measurements follow, for r²SCAN+rVV10. The steepest slope of a uniform reversal's energy against its polarisation, on the route where it's least, against the coercive fields along c of (111) HfO2 films with Ce, Y or Zr: 7.7 times as large on 5 values (mark 50%). This missed our marks. Films switch by nuclei and moving walls."], "members": [{"member": "-2%", "r²SCAN+rVV10": 30.7, "r²SCAN": 31.1, "PBEsol": 28.9, "LDA": 23.6, "HSE06": 29.0}, {"member": "0%", "r²SCAN+rVV10": 31.8, "r²SCAN": 31.8, "PBEsol": 32.0, "LDA": 29.0, "HSE06": 31.9}, {"member": "2%", "note": "Its own record lists a doubt. In r²SCAN+rVV10 the band by the tetragonal structure passes through a structure 48 meV per formula unit below both polar states. The barrier that is given counts from the start, and the climb out of that structure is larger. In PBEsol the band by the tetragonal structure turns sharply at its highest image, which thus wasn't climbing when the band ended. So that barrier is only that image's height, and may be no saddle's.", "r²SCAN+rVV10": 29.2, "r²SCAN": 28.0, "PBEsol": 31.4, "LDA": 31.7, "HSE06": 30.8}], "agreement": {"margin": 2.0, "all methods": {"on_each_member's_sign": {"agree": 3, "disagree": 0}, "on_each_pair's_order": {"agree": 0, "disagree": 2, "too_close_to_tell": 1}}, "r²SCAN against r²SCAN+rVV10": {"on_each_member's_sign": {"agree": 3, "disagree": 0}, "on_each_pair's_order": {"agree": 1, "disagree": 0, "too_close_to_tell": 2}, "mean_difference": -0.267, "mean_absolute_difference_as_percent_of_the_mean_size": 1.7, "mean_absolute_difference_in_changes_between_members_as_percent_of_their_mean_size": null}, "PBEsol against r²SCAN+rVV10": {"on_each_member's_sign": {"agree": 3, "disagree": 0}, "on_each_pair's_order": {"agree": 0, "disagree": 0, "too_close_to_tell": 3}, "mean_difference": 0.2, "mean_absolute_difference_as_percent_of_the_mean_size": 4.6, "mean_absolute_difference_in_changes_between_members_as_percent_of_their_mean_size": null}, "LDA against r²SCAN+rVV10": {"on_each_member's_sign": {"agree": 3, "disagree": 0}, "on_each_pair's_order": {"agree": 0, "disagree": 1, "too_close_to_tell": 2}, "mean_difference": -2.47, "mean_absolute_difference_as_percent_of_the_mean_size": 13.5, "mean_absolute_difference_in_changes_between_members_as_percent_of_their_mean_size": null}, "HSE06 against r²SCAN+rVV10": {"on_each_member's_sign": {"agree": 3, "disagree": 0}, "on_each_pair's_order": {"agree": 0, "disagree": 0, "too_close_to_tell": 3}, "mean_difference": 0.0, "mean_absolute_difference_as_percent_of_the_mean_size": 3.7, "mean_absolute_difference_in_changes_between_members_as_percent_of_their_mean_size": null}}}, {"quantity": "the barrier to uniform reversal across the cation planes, in meV per formula unit", "methods_and_checks": ["DFT, from structures that the learned potential PET-MAD proposed. Each semilocal functional has its own relaxations, and any other method is a single point on those of r²SCAN+rVV10. A film is a bulk cell, strained from its own composition's stress-free polar phase. A barrier is its top over the starting state, so it leaves out the larger climb from any lower structure on the way. Barriers have no measured values. The nearest checks against measurements follow, for r²SCAN+rVV10. The steepest slope of a uniform reversal's energy against its polarisation, on the route where it's least, against the coercive fields along c of (111) HfO2 films with Ce, Y or Zr: 7.7 times as large on 5 values (mark 50%). This missed our marks. Films switch by nuclei and moving walls."], "members": [{"member": "-2%", "note": "Its own record lists a doubt. In LDA the band across the cation planes settled on another way than in r²SCAN+rVV10, so its top (126.7 meV per formula unit) isn't counted as this route's barrier.", "r²SCAN+rVV10": 132.2, "r²SCAN": 140.0, "PBEsol": 132.0, "HSE06": 156.8}, {"member": "0%", "r²SCAN+rVV10": 147.0, "r²SCAN": 157.1, "PBEsol": 148.9, "LDA": 148.7, "HSE06": 176.0}, {"member": "2%", "r²SCAN+rVV10": 151.6, "r²SCAN": 167.6, "PBEsol": 152.3, "LDA": 143.0, "HSE06": 188.8}], "agreement": {"margin": 2.0, "all methods": {"on_each_member's_sign": {"agree": 3, "disagree": 0}, "on_each_pair's_order": {"agree": 2, "disagree": 1}}, "r²SCAN against r²SCAN+rVV10": {"on_each_member's_sign": {"agree": 3, "disagree": 0}, "on_each_pair's_order": {"agree": 3, "disagree": 0}, "mean_difference": 11.3, "mean_absolute_difference_as_percent_of_the_mean_size": 7.9, "mean_absolute_difference_in_changes_between_members_as_percent_of_their_mean_size": 42.3}, "PBEsol against r²SCAN+rVV10": {"on_each_member's_sign": {"agree": 3, "disagree": 0}, "on_each_pair's_order": {"agree": 3, "disagree": 0}, "mean_difference": 0.8, "mean_absolute_difference_as_percent_of_the_mean_size": 0.6, "mean_absolute_difference_in_changes_between_members_as_percent_of_their_mean_size": 10.8}, "HSE06 against r²SCAN+rVV10": {"on_each_member's_sign": {"agree": 3, "disagree": 0}, "on_each_pair's_order": {"agree": 3, "disagree": 0}, "mean_difference": 30.3, "mean_absolute_difference_as_percent_of_the_mean_size": 21.1, "mean_absolute_difference_in_changes_between_members_as_percent_of_their_mean_size": 64.9}, "LDA against r²SCAN+rVV10": {"on_each_member's_sign": {"agree": 2, "disagree": 0}, "on_each_pair's_order": {"agree": 0, "disagree": 1}, "mean_difference": -3.45, "mean_absolute_difference_as_percent_of_the_mean_size": 3.4, "mean_absolute_difference_in_changes_between_members_as_percent_of_their_mean_size": 223.9}}}, {"quantity": "the barrier on the lowest free path found, in meV per formula unit", "methods_and_checks": ["DFT, from structures that the learned potential PET-MAD proposed. Each semilocal functional has its own relaxations, and any other method is a single point on those of r²SCAN+rVV10. A film is a bulk cell, strained from its own composition's stress-free polar phase. A barrier is its top over the starting state, so it leaves out the larger climb from any lower structure on the way. On a free path the rows of atoms needn't reverse in step, so its barrier depends on the cell's size. The main method is r²SCAN+rVV10. The other methods have only the saddle that is highest in the main one. Barriers have no measured values. The nearest checks against measurements follow, for r²SCAN+rVV10. The steepest slope of a uniform reversal's energy against its polarisation, on the route where it's least, against the coercive fields along c of (111) HfO2 films with Ce, Y or Zr: 7.7 times as large on 5 values (mark 50%). This missed our marks. Films switch by nuclei and moving walls."], "members": [{"member": "-2%", "r²SCAN+rVV10": 28.1, "r²SCAN": 29.1, "PBEsol": 26.2, "LDA": 19.8, "HSE06": 27.3}, {"member": "0%", "note": "Its rows are in step at its top.", "r²SCAN+rVV10": 30.7, "r²SCAN": 30.8, "PBEsol": 30.6, "LDA": 27.4, "HSE06": 31.0}, {"member": "2%", "note": "Its own record lists a doubt. In PET-MAD the free path passes through a structure 55 meV per formula unit below both polar states. The barrier that is given counts from the start, and the climb out of that structure is larger. The structure found as the free path's top lies no higher than an end of its path in HSE06 (-4.3 meV per formula unit), so it's no top there, and isn't given as a barrier. The free path's top lies at 0.69 eV a cell in PET-MAD and 0.41 in r²SCAN+rVV10, where an atom has moved 0.58 Å from the path. So the search is a poor guide here, and it wasn't tested that this saddle still joins the two states.", "r²SCAN+rVV10": 12.9, "r²SCAN": 4.1, "PBEsol": 6.0, "LDA": 15.5}], "agreement": {"margin": 2.0, "all methods": {"on_each_member's_sign": {"agree": 3, "disagree": 0}, "on_each_pair's_order": {"agree": 2, "disagree": 0, "too_close_to_tell": 1}}, "r²SCAN against r²SCAN+rVV10": {"on_each_member's_sign": {"agree": 3, "disagree": 0}, "on_each_pair's_order": {"agree": 2, "disagree": 0, "too_close_to_tell": 1}, "mean_difference": -2.57, "mean_absolute_difference_as_percent_of_the_mean_size": 13.8, "mean_absolute_difference_in_changes_between_members_as_percent_of_their_mean_size": 55.1}, "PBEsol against r²SCAN+rVV10": {"on_each_member's_sign": {"agree": 3, "disagree": 0}, "on_each_pair's_order": {"agree": 3, "disagree": 0}, "mean_difference": -2.97, "mean_absolute_difference_as_percent_of_the_mean_size": 12.4, "mean_absolute_difference_in_changes_between_members_as_percent_of_their_mean_size": 38.2}, "LDA against r²SCAN+rVV10": {"on_each_member's_sign": {"agree": 3, "disagree": 0}, "on_each_pair's_order": {"agree": 3, "disagree": 0}, "mean_difference": -3.0, "mean_absolute_difference_as_percent_of_the_mean_size": 19.8, "mean_absolute_difference_in_changes_between_members_as_percent_of_their_mean_size": 61.2}, "HSE06 against r²SCAN+rVV10": {"on_each_member's_sign": {"agree": 2, "disagree": 0}, "on_each_pair's_order": {"agree": 1, "disagree": 0}, "mean_difference": -0.25, "mean_absolute_difference_as_percent_of_the_mean_size": 1.9, "mean_absolute_difference_in_changes_between_members_as_percent_of_their_mean_size": 42.3}}}, {"quantity": "the polarisation that reverses by the tetragonal structure, in μC/cm²", "methods_and_checks": ["DFT, from structures that the learned potential PET-MAD proposed. Each semilocal functional has its own relaxations, and any other method is a single point on those of r²SCAN+rVV10. A film is a bulk cell, strained from its own composition's stress-free polar phase. The nearest checks against measurements follow, for r²SCAN+rVV10. The polarisation by the tetragonal route, against spontaneous ones inferred from Y-doped HfO2 films: 12% off on 3 values (mark 20%). This met our marks. That polarisation, against √3 times the remanent one of (111) HfO2 films with Ce, Y or Zr: 2.1 times as large on 5 values (mark 20%); the changes are 46% off; 2 of 2 go the right way. This missed our marks. A remanent value counts only the part of a film that is polar and switches."], "members": [{"member": "-2%", "r²SCAN+rVV10": 55.6, "r²SCAN": 54.3, "PBEsol": 56.0, "LDA": 56.6}, {"member": "0%", "r²SCAN+rVV10": 49.5, "r²SCAN": 47.7, "PBEsol": 50.2, "LDA": 51.9}, {"member": "2%", "r²SCAN+rVV10": 42.1, "r²SCAN": 39.4, "PBEsol": 43.0, "LDA": 46.4}], "agreement": {"margin": 0.3, "all methods": {"on_each_member's_sign": {"agree": 3, "disagree": 0}, "on_each_pair's_order": {"agree": 3, "disagree": 0}}, "r²SCAN against r²SCAN+rVV10": {"on_each_member's_sign": {"agree": 3, "disagree": 0}, "on_each_pair's_order": {"agree": 3, "disagree": 0}, "mean_difference": -1.93, "mean_absolute_difference_as_percent_of_the_mean_size": 3.9, "mean_absolute_difference_in_changes_between_members_as_percent_of_their_mean_size": 10.4}, "PBEsol against r²SCAN+rVV10": {"on_each_member's_sign": {"agree": 3, "disagree": 0}, "on_each_pair's_order": {"agree": 3, "disagree": 0}, "mean_difference": 0.667, "mean_absolute_difference_as_percent_of_the_mean_size": 1.4, "mean_absolute_difference_in_changes_between_members_as_percent_of_their_mean_size": 3.7}, "LDA against r²SCAN+rVV10": {"on_each_member's_sign": {"agree": 3, "disagree": 0}, "on_each_pair's_order": {"agree": 3, "disagree": 0}, "mean_difference": 2.57, "mean_absolute_difference_as_percent_of_the_mean_size": 5.2, "mean_absolute_difference_in_changes_between_members_as_percent_of_their_mean_size": 24.4}}}, {"quantity": "the polarisation that reverses across the cation planes, in μC/cm²", "methods_and_checks": ["DFT, from structures that the learned potential PET-MAD proposed. Each semilocal functional has its own relaxations, and any other method is a single point on those of r²SCAN+rVV10. A film is a bulk cell, strained from its own composition's stress-free polar phase. The nearest checks against measurements follow, for r²SCAN+rVV10. The polarisation by the tetragonal route, against spontaneous ones inferred from Y-doped HfO2 films: 12% off on 3 values (mark 20%). This met our marks. That polarisation, against √3 times the remanent one of (111) HfO2 films with Ce, Y or Zr: 2.1 times as large on 5 values (mark 20%); the changes are 46% off; 2 of 2 go the right way. This missed our marks. A remanent value counts only the part of a film that is polar and switches."], "members": [{"member": "-2%", "r²SCAN+rVV10": 65.9, "r²SCAN": 66.6, "PBEsol": 66.0, "LDA": 67.5}, {"member": "0%", "r²SCAN+rVV10": 67.2, "r²SCAN": 68.4, "PBEsol": 66.9, "LDA": 67.1}, {"member": "2%", "r²SCAN+rVV10": 69.9, "r²SCAN": 72.1, "PBEsol": 69.4, "LDA": 67.9}], "agreement": {"margin": 0.3, "all methods": {"on_each_member's_sign": {"agree": 3, "disagree": 0}, "on_each_pair's_order": {"agree": 2, "disagree": 1}}, "r²SCAN against r²SCAN+rVV10": {"on_each_member's_sign": {"agree": 3, "disagree": 0}, "on_each_pair's_order": {"agree": 3, "disagree": 0}, "mean_difference": 1.37, "mean_absolute_difference_as_percent_of_the_mean_size": 2.0, "mean_absolute_difference_in_changes_between_members_as_percent_of_their_mean_size": 37.5}, "PBEsol against r²SCAN+rVV10": {"on_each_member's_sign": {"agree": 3, "disagree": 0}, "on_each_pair's_order": {"agree": 3, "disagree": 0}, "mean_difference": -0.233, "mean_absolute_difference_as_percent_of_the_mean_size": 0.4, "mean_absolute_difference_in_changes_between_members_as_percent_of_their_mean_size": 15.0}, "LDA against r²SCAN+rVV10": {"on_each_member's_sign": {"agree": 3, "disagree": 0}, "on_each_pair's_order": {"agree": 2, "disagree": 1}, "mean_difference": -0.167, "mean_absolute_difference_as_percent_of_the_mean_size": 1.8, "mean_absolute_difference_in_changes_between_members_as_percent_of_their_mean_size": 90.0}}}]}